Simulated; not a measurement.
{"formula": "CsTl(SeH)2", "space_group": "I4/m", "property": "electric field gradients and quadrupole couplings", "method": {"name": "r²SCAN+rVV10", "program": "dft", "known_error": "In our tests on 74 crystals, 83 quadrupole couplings of various elements lay typically 10% from the measured ones, and within 25% four times in five, though small ones can be far off."}, "notes": ["The gradients are for atoms at rest. Vzz is the tensor's principal value of largest size. A coupling is the size of eQVzz/h, for the isotope's tabulated quadrupole moment Q (Stone, IAEA, INDC(NDS)-0833, 2021).", "Spin–orbit coupling is left out, which can move the gradients at and beside Tl. In our tests it moved some heavy elements' by next to nothing, and Bi's in Bi₂Se₃ by over half.", "We haven't compared a gradient at Tl with measurement, so the known error doesn't cover it.", "Our tests had no ²H.", "The remaining notes are on the crystal's structure and ground state.", "The gap in r²SCAN+rVV10 is typically 20 to 30% too narrow, by our tests.", "With spin–orbit coupling a gap in r²SCAN+rVV10 is usually too narrow, so it needn't be nearer the real one than the gap without."], "structure": {"cell": {"a": 8.004, "c": 9.514}, "sites": [["Cs", "4d", 0, 0.5, 0.25], ["Tl", "4e", 0, 0, 0.2043], ["H", "8h", 0.2375, 0.4066, 0], ["Se", "8h", 0.2213, 0.7575, 0]], "relaxed_in": "r²SCAN+rVV10", "starting_structure": "a calculated one, made by putting other elements into a structure from the Materials Project or the Crystallography Open Database and relaxing it with the learned potential PET-OMat"}, "values": {"sites": {"Cs": {"Vzz_1e21_V_per_m2": -2.49, "asymmetry": 0.0, "Vzz_axis": "along c", "isotope": "133Cs", "quadrupole_coupling_size_MHz": 0.206, "highest_NQR_line_MHz": 0.044}, "Tl": {"Vzz_1e21_V_per_m2": -1.75, "asymmetry": 0.0}, "H": {"Vzz_1e21_V_per_m2": 1.56, "asymmetry": 0.01, "isotope": "2H", "quadrupole_coupling_size_MHz": 0.108, "highest_NQR_line_MHz": 0.081}, "Se": {"Vzz_1e21_V_per_m2": 37.2, "asymmetry": 0.03}}}, "ground_state": {"method": "r²SCAN+rVV10", "program": "dft", "energy_above_hull_meV_per_atom": 21, "magnetic_order": "none"}, "run_times": {"this_property": ["r²SCAN+rVV10 single point with electric field gradients (12 atoms, 5×5×5 k-mesh): 13 s on 4 vCPUs (AMD EPYC)."]}}